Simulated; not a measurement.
{"capacitor": "A film of wurtzite AlN (0001), 8 cation planes thick, at the polar bulk's lattice, between MoO₂-ended SrMoO₃(001) electrodes", "model": "It's a periodic stack at 0 K, which starts as one domain with abrupt, coherent interfaces, though the search may move their outermost anions. One slab of the electrode joins the film's top to the next image's bottom, which shorts the capacitor. The cell's area is 74.9 Å², each plane has 9 of the film's cations, and the electrodes are strained onto it. Unless a change is named, the film starts stoichiometric, in whole bilayers. Polarisation is counted from the flat, layered form's, so it points to the metal-polar face.", "method": "Plane-wave PAW DFT in VASP 6.6.1 at 520 eV, with 3 irreducible k-points, Gaussian smearing of 0.15 eV and no spin. For each face the learned potential PET-MAD proposed structures, from a basin-hopping search of the registry and the outermost atoms' places, at one orientation of the electrode. Where it found several low ones, they were ranked by three DFT steps each, in a film of 6 cation planes whose middle was held as in the bulk. The whole stack's atoms and its third cell vector were then relaxed in r²SCAN+rVV10, with PET-MAD proposing the steps. Every other method is a single point on that structure. A barrier is the distance from the Fermi level to the film's band edge, extrapolated to its outermost cations along the straight line of the electrostatic potential at its middle's atoms, whose slope is the field. In a polar (001) fluorite that line is fitted with a tail from each face, which falls to 31% a plane, so its field is the one that the middle would have without the faces' distortions. r²SCAN+rVV10's edges are those of a crystal that repeats the film's middle, on a Γ-centred mesh and without spin–orbit coupling. Each other method's edges are those, moved by its difference from r²SCAN+rVV10 in the bulk. r²SCAN+rVV10, PBEsol, LDA and RPBE, whose gaps are too small, are each self-consistent in the whole stack, as is TASK, whose gap is wider. The values with HSE06's edges keep r²SCAN+rVV10's potential and Fermi level in the stack. The polarisation is the Berry phase of the crystal that repeats the middle, and the displacement field adds the electrons' response to the film's field, by PBEsol's optical permittivity. A layer's offset is null where it lacks a fifth or more of the bulk's anions. A contact is a pair within 1.2 times the sum of its covalent radii, and isn't a bond where anions lie between two metals.", "known_errors": "These ideal interfaces miss our marks against measured ones, which are rough, oxidised and full of defects. Our 52 barriers with HSE06's edges are a mean of 0.6 eV (28%) off, counting three that we couldn't calculate as wholly wrong, and their changes between electrodes 0.47 eV (94%), with 71% of signs right. In GaN the Fermi level always came out too near the valence band, by up to 1.2 eV. In our own tests, HSE06 in the whole stack differed from its edges alone by a mean of 0.15 eV, and by up to 0.7 (25%). An electrode twice as thick moved two stacks' barriers by up to 0.07 eV (3%), and Quantum ESPRESSO matched VASP's PBEsol barriers to a mean of 0.01 eV (under 1%). The barriers' changes on switching also miss our mark. Eight are a mean of 0.7 eV (130%) from measured ones, which is worse than guessing no change. SrRuO₃'s screening length on BaTiO₃ is 2.1 and 3.4 times two measured ones. An electrode twice as thick moved two stacks' changes by 0.05 eV (14 and 10%). Faces of nearly the same energy can have very different barriers, and the search can miss a lower one. Between HfO₂, Hf₀.₅Zr₀.₅O₂ and ZrO₂ on one electrode, beyond the usual shift between those films, 30% of the barriers differed by over 0.25 eV (14% of their mean), and the worst by 2.5 eV, which can reverse the change on switching. So such a difference may come from the face that was found, and not from the film or electrode.", "numerical_checks": "The relaxation took 13 DFT points, and left a largest force of 0.027 eV/Å. A single point with spin, repeated with a tighter tolerance as it hadn't settled, ended with moments of up to 1.56 µB, on Mo, and an energy 0.880 eV a cell lower. A finer k-mesh moves PBEsol's barriers by up to 0.011 eV (0.3% of its gap), and the voltage across the film from -1.196 to -1.185 V (by 1%). Spin moves r²SCAN+rVV10's barriers by up to 0.107 eV (2.2% of its gap), and the voltage across the film from -1.338 to -1.343 V (by 0%).", "doubts": ["Some of these results are doubtful; see the notes after them."], "the_film's_bulk": {"lattice": "stress-free", "atoms_in_its_cell": 4, "that_cell's_r²SCAN+rVV10_edges_A": [3.101, 3.101, 4.968], "angles_deg": [90.0, 90.0, 120.0], "gaps_eV": {"r²SCAN+rVV10": 4.93, "PBEsol": 4.22, "LDA": 4.32, "RPBE": 4.34, "TASK": 6.01, "HSE06": 5.67}, "the_polar_phase's_r²SCAN+rVV10_polarisation_across_the_film_uC_per_cm2": 135.2, "its_PBEsol_optical_permittivity": 4.7}, "the_electrodes": {"crystal": "cubic perovskite SrMoO₃", "face": "MoO₂-ended SrMoO₃(001)", "r²SCAN+rVV10_bulk_a_b_c_A": [3.982, 3.982, 3.982], "principal_strains_to_fit_the_film_percent": [-0.9, -4.6], "atomic_planes": 7, "atoms_in_its_first_plane": {"O": 10, "Mo": 5}}, "on_switching": {"about": "The downward state is the upward one inverted. Each polarity has its own lowest interfaces, so these include any change in their bonding or registry, which a real electrode may not follow. The effective screening length is ε₀ times the barrier's change over the displacement field's, and is negative where that bonding outweighs the imperfect screening.", "either_electrode": {"electron_barrier_with_the_polarisation_pointing_away_less_towards_it_eV": {"r²SCAN+rVV10": 1.34, "PBEsol": 1.2, "LDA": 1.2, "RPBE": 1.23, "TASK": 1.47, "the_methods_agree_in_sign": "yes", "PBEsol_on_a_finer_k-mesh": 1.19, "r²SCAN+rVV10_with_spin": 1.34}, "r²SCAN+rVV10_effective_screening_length_A": 0.046}}, "polarised_upwards": {"outcome": "It stays polar, with 97% of the bulk's polarisation across its middle.", "between_the_outermost_cation_planes_A": 17.31, "barriers_at_the_bottom_and_top_eV": {"HSE06's edges on r²SCAN+rVV10's line-up": {"for_electrons": [3.68, 2.34], "for_holes": [1.95, 3.29]}, "r²SCAN+rVV10": {"for_electrons": [3.59, 2.25], "for_holes": [1.3, 2.64]}, "PBEsol": {"for_electrons": [3.05, 1.86], "for_holes": [1.13, 2.33]}, "LDA": {"for_electrons": [3.16, 1.97], "for_holes": [1.12, 2.32]}, "RPBE": {"for_electrons": [3.15, 1.93], "for_holes": [1.15, 2.38]}, "TASK": {"for_electrons": [4.49, 3.02], "for_holes": [1.48, 2.95]}, "PBEsol_on_a_finer_k-mesh": {"for_electrons": [3.04, 1.86], "for_holes": [1.14, 2.33]}, "r²SCAN+rVV10_with_spin": {"for_electrons": [3.69, 2.35], "for_holes": [1.2, 2.54]}}, "upward_field_in_the_film_MV_per_cm": {"r²SCAN+rVV10": -7.7, "PBEsol": -6.9, "LDA": -6.9, "RPBE": -7.1, "TASK": -8.5}, "r²SCAN+rVV10_in_the_middle": {"upward_polarisation_of_its_structure_at_no_field_uC_per_cm2": 131.2, "upward_displacement_field_uC_per_cm2": 128.0, "strain_across_the_film_percent": -0.4}, "r²SCAN+rVV10_cation_planes_from_the_bottom": {"height_A": [0.0, 2.47, 4.94, 7.42, 9.89, 12.36, 14.84, 17.31], "cations'_offset_above_their_layer's_anions_A": [0.78, 0.56, 0.56, 0.57, 0.57, 0.57, 0.57, 0.56], "that_offset_in_the_bulk_A": [0.59, 0.59, 0.59, 0.59, 0.59, 0.59, 0.59, 0.59], "states_at_the_Fermi_level_per_eV_and_cation": [0.009, 0.0006, 6e-05, 9.5e-06, 1.7e-05, 0.00015, 0.0015, 0.0068], "cations'_mean_Bader_charge_e": [2.39, 2.4, 2.4, 2.4, 2.4, 2.4, 2.39, 2.37]}, "r²SCAN+rVV10_interfaces": {"bottom": {"outermost_cations_to_the_electrode's_first_plane_A": 2.81, "that_plane's_buckling_A": 0.92, "outermost_non-metals'_heights_beyond_those_cations_A": {"N": [0.26, 0.37, 0.5, 0.51, 0.66, 0.7, 0.7, 0.73, 2.62]}, "this_face_has_reacted": "The electrode took 1 of the film's N in each cell, against 9 of its cations in a plane.", "anions_that_changed_places": "In each cell, 1 of the electrode's O changed places with the film's N. The distance to the electrode, its buckling and its charge count each where it now lies, and the other values where it came from.", "Bader_charge_of_the_electrode's_nearer_half_e_per_nm2": 2.2, "outermost_non-metals'_mean_Bader_charges_e": {"N": -1.99}, "search": "Of 192 structures relaxed on PET-MAD, no other was distinct and low enough to try in DFT."}, "top": {"outermost_cations_to_the_electrode's_first_plane_A": 2.24, "that_plane's_buckling_A": 1.7, "outermost_non-metals'_heights_beyond_those_cations_A": {"N": [-0.7, -0.64, -0.61, -0.59, -0.55, -0.52, -0.49, -0.47, -0.46]}, "contacts_from_the_film_to_the_electrode": [{"pair": "Al–O", "per_nm2": 9.3, "shortest_and_mean_A": [1.72, 1.82]}, {"pair": "Al–Mo", "per_nm2": 14.7, "shortest_and_mean_A": [2.63, 3.03]}], "Bader_charge_of_the_electrode's_nearer_half_e_per_nm2": -6.21, "outermost_non-metals'_mean_Bader_charges_e": {"N": -2.38}, "search": "PET-MAD relaxed 192 structures, and DFT tried 4. In J/m² over the chosen one they had 0.01, 0.03, 0.00, 0.01 in r²SCAN+rVV10, roughly, and -0.03, -0.02, 0.00, 0.00 on PET-MAD."}}, "r²SCAN+rVV10_structure": {"formula": "N72Al72O55Mo20Sr15", "cell_A": [[0.0, 5.371, 0.0], [-13.953, 2.685, 0.0], [-6.371, -1.37, 34.748]], "only_these_atoms_are_printed": "those from 0.7 Å inside the outermost cations' planes to 3.7 Å outside"}}, "notes_on_the_results": {"doubts": ["In this stack, the bottom electrode's plane 1, counted from the film, rearranged, with atoms 0.8 Å (rms) from its crystal's sites.", "In this stack, the top electrode's plane 1, counted from the film, rearranged, with atoms 0.6 Å (rms) from its crystal's sites.", "In this stack, the bottom face reacted in the search and isn't abrupt, as the electrode took 1 of the film's N in each cell, against 9 of its cations in a plane.", "In this stack, spin moves r²SCAN+rVV10's barriers by up to 0.107 eV (2.2% of its gap), and the voltage across the film from -1.338 to -1.343 V (by 0%)."]}, "run_times": ["r²SCAN+rVV10 relaxation of the film's bulk crystal in VASP (4 atoms): 126 s on 32 vCPUs (AMD EPYC).", "r²SCAN+rVV10, PBEsol, LDA, RPBE, TASK band edges of the film's bulk crystal in VASP (4 atoms): 22 s on 32 vCPUs (AMD EPYC).", "HSE06 band edges of the film's bulk crystal in VASP (4 atoms): 49 s on 32 vCPUs (AMD EPYC).", "r²SCAN+rVV10 Berry phases and PBEsol optical permittivity of the film's bulk crystal in VASP (4 atoms): 206 s on 32 vCPUs (Intel Xeon).", "r²SCAN+rVV10 relaxation of an electrode's bulk crystal in VASP (5 atoms): 350 s on 16 vCPUs (AMD EPYC).", "search for an interface's structure with the learned potential PET-MAD, 2 runs (162 atoms): 1,057 to 1,090 s each on 32 vCPUs (AMD EPYC).", "first relaxation of a capacitor with the learned potential PET-MAD, 5 runs (198 to 234 atoms): 14 to 28 s each on 8 vCPUs (AMD EPYC, Intel Xeon).", "r²SCAN+rVV10 relaxation of a capacitor in VASP, with steps from PET-MAD, 6 runs (198 to 234 atoms): 2,865 to 6,605 s each on 32 vCPUs (AMD EPYC, Intel Xeon).", "r²SCAN+rVV10 single point of a capacitor in VASP, with Bader charges by critic2 (234 atoms): 1,384 s on 32 vCPUs (AMD EPYC).", "PBEsol, LDA, RPBE single points of a capacitor in VASP (234 atoms): 2,229 s on 32 vCPUs (AMD EPYC).", "PBEsol single point of a capacitor in VASP (234 atoms): 1,200 s on 32 vCPUs (Intel Xeon).", "r²SCAN+rVV10 single point of a capacitor with spin in VASP (234 atoms): 8,573 s on 32 vCPUs (AMD EPYC).", "tighter r²SCAN+rVV10 single point of a capacitor with spin in VASP (234 atoms): 14,544 s on 32 vCPUs (Intel Xeon).", "TASK single point of a capacitor in VASP (234 atoms): 1,776 s on 32 vCPUs (Intel Xeon).", "r²SCAN+rVV10 band edges and Berry phase of a crystal that repeats the film's middle in VASP (4 atoms): 44 s on 32 vCPUs (AMD EPYC)."]}